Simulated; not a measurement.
{"formula": "AuInTe2", "space_group": "Pbcn", "property": "band gap", "method": {"name": "HSE06, without phonons or spin–orbit coupling, but for the values that name the coupling", "program": "dft", "known_error": "In our tests on 150 semiconductors to which it gave 1 to 4 eV, HSE06 missed the measured gap by 0.3 eV on average, and was up to about 1 eV too narrow in ionic ones."}, "notes": ["HSE06's band edges were sought on its k-mesh, at points where the ground state's bands lie at or near their edges, and where its own levels pointed to a narrower gap. So a place that symmetry doesn't fix is usually taken from those bands, and is only rough.", "The change that spin–orbit coupling makes to the gap is from HSE06 made self-consistent with it.", "In our tests on 16 gaps under 4 eV, HSE06 with the coupling was 0.2 eV narrower than measured on average, and it can be 1 eV narrower in an ionic crystal.", "Coordinates of k are in the reciprocal axes of the conventional cell."], "values": {"band_gap_eV": 1.7, "gap_type": "indirect, but nearly direct", "valence_top_at": "Γ", "conduction_bottom_at": "near k = (0, 0.17, 0)", "least_direct_gap_eV": 1.71, "least_direct_gap_at": "Γ", "band_gap_with_spin_orbit_eV": 1.55, "gap_type_with_spin_orbit": "direct, or nearly so", "least_direct_gap_with_spin_orbit_eV": 1.55}, "structure": {"cell": {"a": 6.305, "b": 12.98, "c": 6.225}, "sites": [["Au", "4c", 0, 0.0929, 0.25], ["In", "4c", 0, 0.7497, 0.25], ["Te", "8d", 0.2114, 0.3855, 0.041]], "relaxed_in": "r²SCAN+rVV10", "starting_structure": "a calculated one from the Open Quantum Materials Database"}, "ground_state": {"method": "r²SCAN+rVV10", "program": "dft", "energy_above_hull_meV_per_atom": 9, "band_gap_eV": 1.31, "band_gap_with_spin_orbit_eV": 1.2, "magnetic_order": "none"}, "notes_on_the_results": {"notes": ["At their nearest, the two edges' k-points lie 0.08 Å⁻¹ apart."]}, "run_times": {"this_property": ["HSE06 single point with band energies (16 atoms, 54 k-points, bands at 9 k-points): 43 s on 32 vCPUs (AMD EPYC).", "HSE06 single point with band energies (16 atoms, 8 k-points, bands at 1 k-point): 13 s on 16 vCPUs (AMD EPYC).", "HSE06+SOC single point with band energies (16 atoms, 8 k-points, bands at 1 k-point): 60 s on 32 vCPUs (AMD EPYC).", "Together these used 58 vCPU-minutes."]}}